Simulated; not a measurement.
{"material": "I4/mcm CoSn₂(110) on Fd-3m YRh₂(111)", "family": "joints between two conductors", "design": {"substrate": "YRh2", "film": "CoSn2", "fit": 1}, "method": "One abrupt interface between two stoichiometric slabs in vacuum, at 0 K, with the film strained to the substrate. Indices are on the axes of each space group's standard setting. Each crystal was relaxed beforehand in r²SCAN+rVV10 in VASP. The learned potential PET-MAD ranked its faces and endings, and with D3 chose the arrangement, and but for magnetic metals and some other magnets set the film's thinning and inner displacements and each slab's far face, which DFT holds as they are. r²SCAN+rVV10 in our DFT code (PAW, 480 eV, dipole correction) relaxed up to 6 Å on each side of the interface, and the same atoms of each slab alone, for up to three pairs of endings. The values are those of the pair with the highest work of separation less the cost of its two cuts, which is the potential's less what the bare slabs gain in DFT.", "check_against_measurements": {"summary": "The works were compared with published values for 30 pairs. The 6 pairs of solid elements, whose values rest on estimated surface energies, were 0.27 J/m² off (root mean square), but the 24 of a metal on a carbide, nitride or boride, mostly measured as liquid drops and then raised by 28% (the median by which the solid metals' calculated surface energies exceed their liquids' measured surface tensions), were 1.3 J/m² too high on average, and their differences hardly beat predicting none (1.15 against 1.26 J/m²). The work functions of 41 faces, nearly all of elements, were 0.31 eV off, and 0.11 eV too low on average. Works between other compounds, and the distance, are unchecked. About a fifth of the library was added after this comparison: most of its magnets, ordered alloys and semimetals, every crystal of over 24 atoms, and those with Pr, Nd or a noble gas.", "properties": {"work of separation": {"bar": "missed, with an error in a change of 1.18 J/m², against a bar of 0.45 and 1.44 for predicting no change", "least_change_taken_as_resolved": "1.45 J/m²"}, "contact potential": {"bar": "missed, with an error in a change of 0.41 eV, against a bar of 0.30 and 0.82 for predicting no change", "least_change_taken_as_resolved": "0.45 eV"}}}, "warnings": ["Nothing tests how far the two crystals would react in time, or whether this interface could be grown. Other faces, endings or oxygen contents can give very different values."], "substrate": {"formula": "YRh2", "space_group": "Fd-3m", "lattice_lengths_A": [7.482, 7.482, 7.482], "face": "(111)", "cells_in_the_ending": 1, "outer_planes_before_relaxing": "Rh, Y at 0.5 Å, Rh₃ at 2.2 Å", "on_the_relaxed_bare_face": "each element's outermost atom lies at a depth of 0.0 Å for Rh and 0.4 Å for Y", "bare_work_function_eV": 3.38}, "film": {"formula": "CoSn2", "space_group": "I4/mcm", "lattice_lengths_A": [6.29, 6.29, 5.416], "face": "(110)", "cells_in_the_ending": 1, "outer_planes_before_relaxing": "Sn, Co₂ at 0.7 Å, Sn at 1.5 Å, Sn₂ at 3.0 Å", "on_the_relaxed_bare_face": "each element's outermost atom lies at a depth of 0.0 Å for Sn and 1.0 Å for Co", "note": "The lattice lengths are the unstrained crystal's, and the bare levels the strained film's.", "bare_work_function_eV": 4.51}, "fit": "1 cell of CoSn₂(110) on 1 of YRh₂(111), with [1-11] along [10-1], in 24.2 Å² and 36 atoms; the film is strained by +3.0% and −2.3% in the plane and +0.0% along its normal", "values": {"work_of_separation_J_per_m2": 3.62, "shortest_distance_across_A": 2.51, "contact_potential_eV": 1.13}, "standard_errors": {}, "definitions": {"work_of_separation_J_per_m2": "The energy to part the interface into two relaxed slabs, with the film still strained.", "shortest_distance_across_A": "The shortest distance between an atom of the substrate and one of the film.", "contact_potential_eV": "The film's work function less the substrate's, on the bare faces that join."}, "search": ["the learned potential PET-MAD, with D3's dispersion, relaxed 96 placings of 9 pairs of endings, and has a work of separation of 3.85 J/m² for this one", "YRh₂ ends, before relaxing and in one cell of its face, in Rh, Y at 0.5 Å, Rh₃ at 2.2 Å", "CoSn₂ ends, before relaxing and in one cell of its face, in Sn, Co₂ at 0.7 Å, Sn at 1.5 Å, Sn₂ at 3.0 Å"], "other_endings": ["in the same DFT with CoSn₂ ending in Sn, Sn at 1.5 Å, Co₂ at 2.2 Å, Sn at 3.0 Å (the cut goes through a plane of Sn₂, and leaves it partly filled, with Sn), which ranks 0.46 J/m² behind: contact potential +1.28 eV and work of separation 3.07 J/m², with a bare work function of 4.67 eV for CoSn₂ and Sn–Rh nearest across (its joined cell's furthest atom, of Sn, moved 0.84 Å)", "in the same DFT with YRh₂ ending in Y, Rh₃ at 1.6 Å and CoSn₂ ending in Sn, Sn at 1.5 Å, Co₂ at 2.2 Å, Sn at 3.0 Å (the cut goes through a plane of Sn₂, and leaves it partly filled, with Sn), which ranks 0.70 J/m² behind: contact potential +2.23 eV and work of separation 2.84 J/m², with a bare work function of 2.44 eV for YRh₂, a bare work function of 4.67 eV for CoSn₂ and Sn–Rh nearest across (its joined cell's furthest atom, of Sn, moved 0.40 Å)"], "bonding": "shortest distance across 2.51 Å (Co–Rh, the film's atom first); contacts within 1.17 times their covalent radii and 0.7 Å of both atoms' shortest: Co–Rh 8.3 per nm² at 2.51 Å, Sn–Rh 28.9 per nm² at 2.70–3.16 Å, Co–Y 8.3 per nm² at 2.83–2.84 Å, Sn–Y 16.5 per nm² at 3.16–3.35 Å", "structure": {"cell_A": [[5.29, 0.0, 0.0], [-2.645, 4.582, 0.0], [0.0, 0.0, 38.4]], "symbols": "Y Rh Rh Rh Y Rh Y Rh Rh Rh Y Rh Y Rh Rh Rh Y Rh Sn Sn Sn Co Co Sn Sn Sn Sn Co Co Sn Sn Sn Sn Co Co Sn", "substrate_atoms": 18, "positions_from_the_learned_potential_A": [[0.02, 3.05, 6.7], [4.0, 0.75, 8.1], [1.31, 0.74, 8.09], [2.65, 3.08, 8.09], [0.0, 3.06, 9.83], [2.65, 1.53, 10.17], [5.29, 0.0, 10.78], [1.32, 2.29, 12.4], [-1.32, 2.29, 12.4], [2.65, 0.0, 12.4], [0.0, 0.0, 14.03], [0.01, 3.06, 14.56], [2.65, 1.53, 15.1], [-1.33, 3.83, 16.71], [1.32, 3.83, 16.71], [-0.02, 1.54, 16.74], [2.57, 1.51, 18.34], [2.62, 4.55, 18.92], [1.01, 3.66, 31.69], [3.6, 2.11, 31.7], [0.98, 0.59, 30.31], [2.3, 2.88, 29.39], [3.62, 0.59, 29.39], [-0.35, 2.88, 28.75], [2.28, 1.35, 27.24], [2.32, 4.42, 27.25], [-0.34, 2.88, 25.78], [3.62, 0.59, 25.04], [2.3, 2.88, 25.03], [0.98, 0.59, 24.26], [0.94, 3.63, 22.86], [3.66, 2.14, 22.82], [1.07, 0.65, 21.25], [2.27, 2.93, 20.8], [3.67, 0.55, 20.79], [-0.09, 3.03, 19.27]], "relaxed_positions_A": [[0.02, 3.05, 6.7], [4.0, 0.75, 8.1], [1.31, 0.74, 8.09], [2.65, 3.08, 8.09], [0.0, 3.06, 9.83], [2.65, 1.53, 10.17], [5.29, 0.0, 10.78], [1.32, 2.29, 12.4], [-1.32, 2.29, 12.4], [2.65, 0.0, 12.4], [-0.01, 0.0, 14.06], [-0.0, 3.06, 14.54], [2.63, 1.53, 15.12], [-1.34, 3.79, 16.72], [1.29, 3.81, 16.71], [-0.04, 1.54, 16.71], [2.55, 1.5, 18.34], [2.59, 4.58, 18.89], [1.05, 3.68, 31.71], [3.65, 2.13, 31.71], [1.03, 0.62, 30.33], [2.35, 2.9, 29.41], [3.67, 0.61, 29.41], [-0.3, 2.91, 28.77], [2.33, 1.37, 27.26], [2.37, 4.45, 27.26], [-0.3, 2.91, 25.8], [3.67, 0.61, 25.05], [2.35, 2.9, 25.05], [1.02, 0.61, 24.27], [1.01, 3.65, 22.84], [3.71, 2.16, 22.85], [1.1, 0.65, 21.24], [2.37, 2.93, 20.77], [3.7, 0.62, 20.79], [-0.12, 3.0, 19.29]], "largest_force_eV_per_A": 0.041}, "run_times": ["structure search with the learned potential PET-MAD and D3 (36 atoms): 159 s on 16 vCPUs (AMD EPYC).", "r²SCAN+rVV10 relaxation of a slab in our DFT code, 5 runs (18 to 36 atoms): 22 to 121 s each on 16 vCPUs (AMD EPYC).", "r²SCAN+rVV10 single point of a slab in our DFT code, 5 runs (18 to 36 atoms): 22 to 98 s each on 16 vCPUs (AMD EPYC).", "r²SCAN+rVV10 relaxation of a slab in our DFT code, 2 runs (18 atoms): 50 to 116 s each on 16 vCPUs (AMD EPYC).", "r²SCAN+rVV10 single point of a slab in our DFT code, 2 runs (18 atoms): 47 to 92 s each on 16 vCPUs (AMD EPYC, Intel Xeon)."]}